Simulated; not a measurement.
{"formula": "NdNi2Sb2", "space_group": "I4/mmm", "property": "optical response and colour of a metal", "method": {"name": "r²SCAN", "program": "our DFT code", "known_error": "In our tests on 21 metals, its reflectance near 633 nm missed the measured one by 4 percentage points in the median, but by 19 to 28 in copper, TiN and AuAl₂, and in an earlier test by 38 in VN."}, "notes": ["The spectrum is that of independent particles, without local fields or spin–orbit coupling. The free electrons' damping isn't calculated, but taken as 0.1 eV. The transitions between bands are smeared by 0.1 eV, and their lifetimes, which would smooth peaks and dips, are left out.", "A reflectance is a flat surface's at normal incidence, and the colour is that of its mirror reflection in daylight. They and ε are means over polarisations. The film is free-standing and has that mean ε, and the sunlight is AM1.5G. The sphere is far smaller than the wavelength, and a value for a range is a mean over photon energy.", "The 4f electrons of Nd are held in the core, so every transition from or to them is missing.", "The lowest plasmon is taken as the first energy at which ε₁ rises through zero with an ε₂ under 2, or under 5 if that zero is sharp. The strongest peak of energy loss can lie far higher. Over 8 eV ε₁ often grazes zero, so the plasmon can be many eV wide, and another zero could have counted. Its energy hasn't been tested against measurement.", "The remaining notes are on the crystal's structure and ground state.", "A real form can lie above another if it is made at high pressure or temperature. DFT can also misrank two forms, as r²SCAN puts rutile above anatase, and hcp Co above bcc.", "Nd is calculated as trivalent, with its 4f electrons held in the core, so their moment and levels are left out. Its PAW file is pslibrary's, regenerated with an added f projector that was set by agreement with VASP.", "The ground state's values with spin–orbit coupling are our DFT code's without it, plus the changes that VASP finds in r²SCAN, since our DFT code can't add it with our PAW files that hold 4f electrons in the core."], "caution": "The crystal's structure or ground state is in some doubt; see the notes after the results.", "structure": {"cell": {"a": 4.341, "c": 10.64}, "sites": [["Nd", "2a", 0, 0, 0], ["Ni", "4d", 0, 0.5, 0.25], ["Sb", "4e", 0, 0, 0.3637]], "relaxed_in": "r²SCAN", "starting_structure": "a calculated one from the Materials Project"}, "values": {"unscreened_plasma_energy_of_free_electrons_eV": 4.37, "least_unscreened_plasma_energy_over_polarisations_eV": 4.16, "polarisation_of_plasmon_and_onset": "along c", "lowest_plasmon_eV": 15.45, "interband_onset_eV": null, "reflectance_percent": {"450 nm": 41, "550 nm": 49, "633 nm": 52, "650 nm": 52}, "permittivity_at_633_nm": {"ε1": -0.32, "ε2": 16}, "interband_ε2": {"0.5 eV": 27, "0.75 eV": 34, "1 eV": 28, "1.25 eV": 23, "1.5 eV": 20, "2 eV": 16, "3 eV": 11, "5 eV": 10}, "plasmonic_quality_−ε1/ε2_at_633_nm": 0.02, "colour_CIELAB": {"L*": 75, "a*": 1, "b*": 7, "C*": 8}, "sunlight_absorbed_by_an_opaque_piece_percent": 46, "daylight_through_a_10_nm_film_percent": 31, "width_of_hyperbolic_range_eV": 0.0, "absorption_of_a_small_sphere_in_water_um2_per_um3": {"400 to 700 nm": 19, "700 to 1350 nm": 6.0}, "mean_interband_ε2_from_800_to_2500_nm": 27}, "ground_state": {"method": "r²SCAN", "program": "our DFT code", "energy_above_hull_meV_per_atom": 43, "magnetic_order_without_4f_moments": "none"}, "notes_on_the_results": {"notes": ["The free electrons' plasma energy is 4.37 eV (4.2 across c and 4.7 along c). The plasmon is given for light polarised along c, where the crystal conducts best. That polarisation's ε₁ first rises through zero at 2.49 eV, but with an ε₂ of 8.0 that is too damped to count as a plasmon. The lowest zero that is sharp, or has little loss, is the plasmon at 15.45 eV.", "Up to 8 eV, the mean ε₂ of the transitions between bands has local peaks of 34 at 0.7 eV, 11 at 4.2 eV and 13 at 5.3 eV. For light polarised along c, the ε₂ of the transitions between bands is already over 1 at 0.3 eV, the lowest energy that is looked at, so no onset is given. A clear window, in which it stays under 1 just above the plasmon, is looked for only where the plasmon lies under 5 eV.", "At 633 nm, by axis, ε is 1.7 + 18i across c and −4.4 + 13i along c. Depending on the polarisation, it reflects 50% across c and 55% along c, a contrast of 4 points by the unrounded values.", "The absorption of a small sphere of it in water has no strong, clear peak between 0.5 and 5 eV. The sphere's plasmon needs ε₁ near −3.5 and a small ε₂.", "From 0.92 eV to 2.48 eV, ε₁ is negative for one polarisation and positive for another, and that is the widest of several such stretches. But to count as hyperbolic it has to be larger in size than ε₂ in both, and no such range is 0.05 eV wide. Within that stretch it comes nearest at 1.52 eV, where ε is 3.6 + 20i across c and −11 + 20i along c.", "The remaining notes are on the crystal's structure and ground state.", "The crystal lies 43 meV per atom above another structure of this formula, one from the Materials Project in space group P4/nmm."]}, "run_times": {"this_property": ["Our DFT code, r²SCAN single point with independent-particle optics (5 atoms, 576 k-points, 84 bands, k·p interpolation between the k-points): 59 s on 4 vCPUs (AMD EPYC)."]}}